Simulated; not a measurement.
{"material": "amorphous Sn₅₈Zn₂₃In₁₉ oxide", "family": "amorphous oxide semiconductors", "design": {"base": "Sn", "second": "Zn", "second_percent": 23, "third": "In", "third_percent": 19, "fourth": null, "fourth_percent": 0}, "nominal_atomic_percent": {"In": 7.1, "O": 62.62, "Sn": 21.68, "Zn": 8.6}, "method": "One cell of this glass, which learned potentials quenched from the melt and DFT then relaxed. One cell's values scatter about the glass's. Springs kept the hot anions from pairing. So fast a quench leaves more disorder than a real glass has, and the composition may really crystallise or unmix. VASP then calculated the cells in r²SCAN+rVV10 at one k-point, without spin. A cell counts as relaxed if no force is over 0.15 eV/Å. A learned potential proposes how the ions follow a strain or a field, and directions in which it slides are pinned. That can leave one cell's modulus a fifth too high. The moduli are Voigt's averages, an upper bound. Neighbours are counted within 1.32 times the cation's usual distance to its three nearest anions, and their means are over the cations. The mean bond length averages each kind of bond's median. The formation energy is from the elements' crystals and molecules, whose runs had their own cutoff and k-meshes, with no correction. The electrons' responses are plain r²SCAN's. ε∞ is from our DFT code, by perturbation theory on a 3×3×3 mesh, with the cells as VASP had relaxed them. The ions' part of κ is VASP's, with Born charges from a finite field at one k-point. The spectrum is VASP's, of independent electrons on a 3×3×3 mesh, with the empty bands raised by HSE06's shift. Tauc's line is fitted where α is 30,000 to 200,000 per cm, and no gap is given where it ends well below the cells' lowest transitions. The index is at 633 nm, from our DFT code's ε∞, with that spectrum's dispersion.", "check_against_measurements": {"summary": "Against measurements on dense films and bulk glasses of oxides and oxynitrides, this method's mean error, and its root-mean-square error in a change, were: density 1% low and 5% (45 cases); Young's modulus 18% low and 21% (29 cases); index 1% high and 3% (34 cases); dielectric constant κ 3% low and 37% (76 cases); Tauc gap 13% low and 23% (31 cases, and 1 with no value). Over amorphous materials of all sorts, they were 1% high and 2% for 50 bond lengths, and 1% high and 13% for 53 coordination numbers. No formation energy or thermal conductivity was compared. Those cases had ε∞ from VASP's finite field at one k-point, so the index and κ with our DFT code's ε∞ haven't been compared with measurements.", "properties": {"density": {"bar": "met", "least_change_taken_as_resolved": "12%"}, "Young's modulus": {"bar": "missed, with an error in a change of 21% (23% among films), against a bar of 11% and 64% for predicting no change", "least_change_taken_as_resolved": "26%"}, "refractive index": {"bar": "missed, with an error in a change of 4.1% among films, against a bar of 3.5% and 19% for predicting no change", "least_change_taken_as_resolved": "7%"}, "dielectric constant κ": {"bar": "missed, with an error in a change of 37% (45% among films), against a bar of 15% and 90% for predicting no change", "least_change_taken_as_resolved": "57%"}, "mean bond length": {"bar": "missed, with an error in a change of 2.7% among films, against a bar of 2% and 22% for predicting no change", "least_change_taken_as_resolved": "4%"}, "mean coordination number": {"bar": "missed, with an error in a change of 13% (15% among films), against a bar of 10% and 69% for predicting no change", "least_change_taken_as_resolved": "17%"}}}, "atoms_in_the_cell": {"In": 6, "O": 62, "Sn": 22, "Zn": 9}, "density_g_per_cm3": 6.409, "youngs_modulus_gpa": 126.549, "mean_coordination": 5.351, "mean_bond_length_angstrom": 2.062, "formation_energy_ev_per_atom": -1.732, "static_dielectric_constant": 14.114, "refractive_index": 2.123, "bulk_modulus_gpa": 122.651, "shear_modulus_gpa": 47.645, "electronic_dielectric_constant": 4.273, "hse06_gap_between_levels_at_gamma_ev": 2.338, "failures": [], "structure_from_the_learned_potential": {"cubic_cell_side_angstrom": 10.83, "positions_angstrom": {"In": [[6.01, 8.224, 8.296], [1.923, 1.438, 0.619], [1.883, 1.052, 4.175], [5.555, 5.735, 3.081], [8.393, 5.185, 1.139], [9.61, 2.681, 10.143]], "O": [[1.547, 6.155, 6.196], [6.366, 3.538, 8.328], [8.458, 4.589, 6.211], [5.148, 8.368, 6.431], [10.063, 0.269, 8.001], [1.536, 4.792, 9.175], [1.796, 10.426, 10.31], [9.792, 7.194, 5.263], [0.816, 2.933, 7.002], [8.538, 9.495, 4.25], [1.353, 7.359, 3.535], [4.326, 9.893, 8.643], [9.419, 6.272, 2.678], [2.315, 8.471, 1.104], [7.948, 9.07, 7.443], [3.157, 1.334, 2.386], [7.042, 9.111, 9.893], [6.535, 6.145, 8.307], [6.454, 4.614, 1.565], [9.982, 9.018, 2.016], [8.764, 1.175, 2.812], [0.699, 2.053, 9.789], [9.845, 6.171, 8.146], [8.26, 1.102, 6.04], [5.155, 7.638, 2.194], [3.474, 6.438, 8.053], [0.688, 10.036, 4.583], [1.704, 8.055, 9.275], [3.55, 1.016, 5.386], [3.212, 5.713, 1.888], [5.996, 1.743, 0.433], [10.089, 9.138, 9.789], [0.675, 6.254, 0.664], [8.272, 3.767, 3.578], [9.789, 3.53, 1.255], [0.268, 8.43, 7.213], [4.772, 7.653, 10.112], [3.451, 1.775, 9.9], [8.458, 4.449, 10.057], [0.512, 1.158, 2.413], [7.703, 7.201, 1.044], [6.914, 0.715, 8.85], [1.948, 3.483, 1.219], [7.248, 6.687, 4.009], [8.825, 0.769, 10.773], [10.795, 4.515, 4.001], [7.086, 9.645, 1.875], [6.163, 1.017, 3.048], [8.894, 2.791, 8.094], [2.654, 8.648, 6.043], [4.74, 5.071, 6.191], [4.221, 4.604, 10.18], [3.934, 6.566, 4.207], [3.641, 3.163, 7.473], [6.076, 2.737, 5.643], [4.859, 3.755, 3.594], [3.598, 9.536, 3.589], [2.049, 0.262, 7.54], [10.623, 1.708, 4.754], [5.824, 0.109, 6.442], [4.706, 10.083, 0.615], [2.388, 3.277, 4.51]], "Sn": [[4.798, 4.869, 8.256], [3.943, 10.195, 6.597], [10.064, 10.535, 3.318], [2.325, 5.133, 0.153], [9.989, 1.829, 6.694], [8.498, 10.261, 9.163], [6.108, 8.333, 0.619], [1.079, 6.453, 8.183], [0.813, 8.103, 5.282], [7.418, 0.754, 1.397], [8.314, 8.057, 2.797], [3.777, 6.896, 6.121], [0.761, 9.872, 8.617], [10.024, 2.804, 3.073], [4.164, 3.171, 5.487], [8.878, 5.502, 4.542], [2.158, 2.188, 8.4], [3.272, 9.012, 10.246], [6.792, 1.826, 7.231], [3.178, 7.701, 2.715], [4.58, 10.815, 2.521], [8.149, 4.842, 8.142]], "Zn": [[6.644, 2.77, 3.79], [1.12, 4.311, 5.585], [0.329, 8.243, 0.535], [7.451, 10.08, 5.754], [5.524, 3.568, 0.286], [5.102, 0.689, 9.795], [3.128, 3.756, 2.692], [9.229, 7.707, 7.124], [0.509, 5.907, 2.553]]}}, "structure_relaxed_by_dft": {"cubic_cell_side_angstrom": 10.814, "positions_angstrom": {"In": [[6.012, 8.218, 8.276], [1.908, 1.428, 0.618], [1.871, 1.057, 4.187], [5.547, 5.72, 3.083], [8.397, 5.186, 1.131], [9.584, 2.667, 10.133]], "O": [[1.545, 6.153, 6.195], [6.357, 3.537, 8.323], [8.522, 4.545, 6.209], [5.146, 8.362, 6.408], [10.047, 0.276, 7.983], [1.546, 4.745, 9.14], [1.79, 10.406, 10.297], [9.771, 7.183, 5.259], [0.81, 2.939, 6.992], [8.526, 9.486, 4.247], [1.343, 7.358, 3.532], [4.314, 9.874, 8.628], [9.419, 6.271, 2.678], [2.308, 8.434, 1.092], [7.933, 9.06, 7.435], [3.145, 1.352, 2.392], [7.035, 9.103, 9.884], [6.536, 6.141, 8.266], [6.457, 4.618, 1.561], [9.974, 9.004, 2.016], [8.745, 1.184, 2.805], [0.685, 2.032, 9.771], [9.837, 6.155, 8.147], [8.248, 1.102, 6.025], [5.149, 7.627, 2.199], [3.472, 6.432, 8.05], [0.676, 10.03, 4.578], [1.708, 8.042, 9.245], [3.562, 1.014, 5.363], [3.176, 5.699, 1.893], [5.998, 1.749, 0.436], [10.076, 9.127, 9.782], [0.647, 6.225, 0.629], [8.263, 3.758, 3.58], [9.772, 3.521, 1.249], [0.242, 8.439, 7.199], [4.772, 7.633, 10.097], [3.443, 1.779, 9.889], [8.448, 4.453, 10.04], [0.508, 1.15, 2.405], [7.697, 7.189, 1.042], [6.909, 0.718, 8.844], [1.922, 3.468, 1.207], [7.24, 6.666, 4.011], [8.816, 0.756, 10.763], [10.787, 4.509, 3.989], [7.1, 9.62, 1.867], [6.154, 0.99, 3.061], [8.869, 2.781, 8.091], [2.645, 8.64, 6.048], [4.734, 5.067, 6.176], [4.208, 4.604, 10.164], [3.92, 6.553, 4.203], [3.65, 3.145, 7.46], [6.078, 2.745, 5.637], [4.851, 3.738, 3.579], [3.572, 9.525, 3.595], [2.052, 0.277, 7.519], [10.602, 1.717, 4.75], [5.807, 0.118, 6.45], [4.693, 10.073, 0.624], [2.379, 3.266, 4.511]], "Sn": [[4.793, 4.861, 8.242], [3.93, 10.188, 6.585], [10.041, 10.526, 3.309], [2.313, 5.113, 0.148], [9.967, 1.842, 6.685], [8.49, 10.245, 9.149], [6.103, 8.318, 0.621], [1.075, 6.431, 8.182], [0.804, 8.101, 5.28], [7.404, 0.743, 1.395], [8.309, 8.04, 2.801], [3.772, 6.892, 6.116], [0.76, 9.865, 8.6], [10.015, 2.805, 3.065], [4.163, 3.169, 5.474], [8.874, 5.489, 4.536], [2.148, 2.203, 8.392], [3.268, 8.992, 10.228], [6.788, 1.827, 7.221], [3.169, 7.687, 2.713], [4.555, 10.807, 2.527], [8.14, 4.836, 8.129]], "Zn": [[6.642, 2.753, 3.779], [1.12, 4.321, 5.579], [0.309, 8.225, 0.529], [7.435, 10.071, 5.743], [5.527, 3.575, 0.28], [5.094, 0.696, 9.773], [3.115, 3.721, 2.682], [9.204, 7.693, 7.115], [0.532, 5.896, 2.542]]}}, "run_times": ["r²SCAN response to a field in our DFT code, 4 runs (99 to 104 atoms): 27 to 31 s each on one H100."]}